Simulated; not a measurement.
{"fragment": "CH2C(O)CHC(C)O", "formula": "C5H3O2", "face": "Rh(100)", "about": "Part of a network of reactions for the thermal atomic layer deposition of Rh on itself. The slab was cut from the crystal at rev-vdW-DF2's lattice (a = 3.811 Å), and is 7.6 Å thick, with its lowest 60% of atoms held. In rev-vdW-DF2 its surface energy is 14% above that of the lowest face that was tried, (111). In rev-vdW-DF2's tests of this slab with Cl, CO and an adatom, a finer k-mesh than the energies' moved an energy of adsorption by up to 0.01 eV (0.6%), a wider cell (where the site was the same) by 0.007 eV (0.4%), and more held layers by 0.02 eV (1.1%), where the percentages are of those energies' mean size.", "method": "Plane-wave PAW DFT. rev-vdW-DF2 made the structures and vibrations, from starts that learned potentials proposed, and r²SCAN+rVV10, optB88-vdW and RPBE are single points on those structures. optB88-vdW is close kin to rev-vdW-DF2, so their agreement shows little, and RPBE has no dispersion, so it binds large fragments too weakly. A star marks what is adsorbed. Each fragment is alone in its cell on a clean face, where a film that grows is crowded and rough. Energies are electronic, with no zero-point energy unless they say so. The slab is Rh80, with its lowest 48 atoms held, in a cell of 1.16 nm² by 25 Å, with a dipole correction. Its k-mesh is 2×2 shifted for structures and 3×3 for energies, which are extrapolated from a Gaussian smearing of 0.2 eV. Each energy had a search for lower electronic states. rev-vdW-DF2's also tested for a magnet, and the other methods have spin only where it found one. Free molecules and solids were relaxed in rev-vdW-DF2 too, in cells and meshes of their own, and each method has one cutoff for them and the slab. Atoms count as bonded within 1.22 times the sum of their covalent radii plus 0.1 Å, and hollows of different stacking aren't told apart. Wavenumbers are with the slab held still, so by the reduced mass the stretch of a bond to one of its atoms is too low, by up to about half where that atom is much the lighter.", "search": "The learned potential PET-MAD relaxed 112 starts, which were made by docking it at random sites. It then tried 96 changes to the lowest. Another learned potential relaxed 144 more starts. DFT relaxed 4 of the proposed structures.", "known_errors": ["Against 9 binding energies of H, O and small molecules on Ru, Rh and Ir, derived from measurements, the mean absolute error was 0.33 eV (29% of the mean size) in rev-vdW-DF2, 0.49 (43%) in r²SCAN+rVV10, 0.33 (29%) in optB88-vdW and 0.29 (25%) in RPBE. In rev-vdW-DF2, all of them were too strong. RPBE's error is mostly that of NH₃ and two alkanes, which it binds too weakly or not at all. In rev-vdW-DF2, 7 differences between them of over 0.2 eV (0.61 on average) were 25% off, and 100% had the right sign. So rev-vdW-DF2 missed our pass mark (0.2 eV and 25%, with differences under 50% off and 85% right in sign). Trends between faces are barely tested. No measured case had a halogen, a precursor or a large ligand, or was on Mo or a compound.", "A random 75 early fragments were searched again, about three times as hard and from another seed. In rev-vdW-DF2 that found a state over 0.1 eV lower (3% of a mean formation energy) in 6 of them, by at most 0.8 eV. The larger ones among them had had about 50 to 65 starts on PET-MAD, where later ones have 112."], "first_starts_that_became_something_else_on_PET-MAD": {"CH2C(O)CHCCO*": 6, "cyclo[C(O)CH(C(C)(O))CH2]*": 2, "CHC(O)CHC(C)O* + H*": 1, "cyclo[C(O)CCH(C(CH2)(O))]*": 1, "others": 2}, "formation_energy_eV": {"reaction": "5 CH4(g) + 2 H2O(g) → CH2C(O)CHC(C)O* + 10.5 H2(g)", "rev-vdW-DF2": 5.14, "r²SCAN+rVV10": 5.61, "optB88-vdW": 5.13, "RPBE": 7.45, "range": "2.32 eV, 40% of their mean size (0.48 eV without RPBE)", "signs": "agree"}, "in_rev-vdW-DF2": {"bonded": "C to 4 Rh; C to 1 Rh (×3); O to 2 Rh", "bonds_to_the_slab_Å": {"C1–Rh(s)": [2.03, 2.08, 2.09, 2.23], "C4–Rh(s)": [2.15], "C6–Rh(s)": [2.51], "C7–Rh(s)": [2.12], "O10–Rh(s)": [2.13, 2.17]}, "own_bonds_Å": {"C1–C2": 1.5, "C2–O3": 1.22, "C2–C4": 1.51, "C4–C6": 1.45, "C6–C7": 1.44, "C6–O10": 1.35}, "bader_charge_e": -0.96, "bader_charges_e": {"C1": -0.44, "C2": 1.02, "O3": -1.07, "C4": -0.11, "C6": 0.56, "C7": -0.1, "O10": -1.01}, "work_function_eV": {"clean": 5.37, "with_it": 5.53}, "d_band_centre_of_the_bonded_atoms_when_clean_eV": -1.7, "largest_move_of_a_slab_atom_Å": 0.15, "wavenumbers_cm-1": "64 123 156 214 256 296 332 373 402 417 493 546 566 583 686 703 828 872 896 921 976 1059 1152 1247 1328 1409 1657 3001 3044 3084", "poses_and_their_eV_above_it_on_the_structures_mesh": [["C to 4 Rh; C to 1 Rh (×3); O to 2 Rh", 0.0], ["C to 4 Rh; C to 2 Rh; O to 1 Rh; C to 1 Rh (×3); O to 2 Rh", 0.05], ["C to 4 Rh; C to 1 Rh (×3); O to 2 Rh", 0.31], ["C to 4 Rh; C to 1 Rh (×2); C to 2 Rh; H to 1 Rh; O to 1 Rh", 0.43]], "structure_Å": "C1 0.00 0.00 0.97; C2 -0.35 0.41 2.37; O3 0.32 0.32 3.38; C4 -1.66 1.16 2.25; H5 -1.74 2.07 2.85; C6 -2.89 0.46 1.98; C7 -4.18 1.09 2.15; H8 -5.00 0.42 2.42; H9 -4.18 2.05 2.69; O10 -2.86 -0.85 1.66; Rh(s) -1.39 -1.30 0.14; Rh(s) -1.45 1.47 0.13; Rh(s) 1.27 -1.29 0.06; Rh(s) 1.24 1.40 0.05; Rh(s) -4.19 1.44 0.07; Rh(s) -4.18 -1.32 0.05"}, "run_times": ["a search for a fragment's poses with the learned potential PET-MAD (90 atoms): 1,307 s on 16 vCPUs (Intel Xeon).", "relaxations with a learned potential, and not DFT (90 atoms): 31 s on one shared H100.", "rev-vdW-DF2 relaxation of a slab, 5 runs (80 to 90 atoms): 67 to 618 s each on 16 vCPUs (AMD EPYC, Intel Xeon).", "rev-vdW-DF2 single point on a slab, with a search for lower electronic states, 4 runs (80 to 90 atoms): 36 to 1,525 s each on 16 vCPUs (AMD EPYC, Intel Xeon).", "r²SCAN+rVV10 single point on a slab, with a search for lower electronic states, 2 runs (80 to 90 atoms): 157 to 297 s each on 16 vCPUs (AMD EPYC).", "optB88-vdW single point on a slab, with a search for lower electronic states, 2 runs (80 to 90 atoms): 89 to 129 s each on 16 vCPUs (Intel Xeon).", "RPBE single point on a slab, with a search for lower electronic states, 2 runs (80 to 90 atoms): 74 to 153 s each on 16 vCPUs (Intel Xeon).", "rev-vdW-DF2 force constants of an adsorbate by finite differences in the DFT code, 2 runs (90 atoms): 1,197 to 1,204 s each on 16 vCPUs (Intel Xeon)."]}